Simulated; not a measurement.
{"formula": "PdPt4Au", "space_group": "P4/mmm", "property": "optical response and colour of a metal", "method": {"name": "r²SCAN", "program": "dft", "known_error": "In our tests on 21 metals, its reflectance near 633 nm missed the measured one by 4 percentage points in the median, but by 19 to 28 in copper, TiN and AuAl₂, and in an earlier test by 38 in VN."}, "notes": ["The spectrum is that of independent particles, without local fields or spin–orbit coupling. The free electrons' damping isn't calculated, but taken as 0.1 eV. The transitions between bands are smeared by 0.1 eV, and their lifetimes, which would smooth peaks and dips, are left out.", "A reflectance is a flat surface's at normal incidence, and the colour is that of its mirror reflection in daylight. They and ε are means over polarisations. The film is free-standing and has that mean ε, and the sunlight is AM1.5G. The sphere is far smaller than the wavelength, and a value for a range is a mean over photon energy.", "These are the figures of the magnetic order that is given, and can change much with that order. The plasma energy and colour can be far off if the moments are false.", "The lowest plasmon is taken as the first energy at which ε₁ rises through zero with an ε₂ under 2, or under 5 if that zero is sharp."], "caution": "The crystal's structure or ground state is in some doubt; see the notes after the results.", "structure": {"cell": {"a": 2.791, "c": 11.997}, "sites": [["Pd", "1a", 0, 0, 0], ["Pt", "2g", 0, 0, 0.3249], ["Pt", "2h", 0.5, 0.5, 0.1616], ["Au", "1d", 0.5, 0.5, 0.5]], "relaxed_in": "r²SCAN", "starting_structure": "a calculated one from the Alexandria database"}, "values": {"unscreened_plasma_energy_of_free_electrons_eV": 6.26, "least_unscreened_plasma_energy_over_polarisations_eV": 5.6, "polarisation_of_plasmon_and_onset": "across c", "lowest_plasmon_eV": null, "interband_onset_eV": null, "reflectance_percent": {"450 nm": 66, "550 nm": 72, "633 nm": 75, "650 nm": 76}, "permittivity_at_633_nm": {"ε1": -20, "ε2": 20}, "interband_ε2": {"0.5 eV": 144, "0.75 eV": 74, "1 eV": 52, "1.25 eV": 39, "1.5 eV": 30, "2 eV": 19, "3 eV": 11, "5 eV": 4.5}, "plasmonic_quality_−ε1/ε2_at_633_nm": 0.98, "colour_CIELAB": {"L*": 88, "a*": 0, "b*": 5, "C*": 5}, "sunlight_absorbed_by_an_opaque_piece_percent": 23, "daylight_through_a_10_nm_film_percent": 21, "width_of_hyperbolic_range_eV": 0.0, "absorption_of_a_small_sphere_in_water_um2_per_um3": {"400 to 700 nm": 13, "700 to 1350 nm": 2.3}, "mean_interband_ε2_from_800_to_2500_nm": 60}, "ground_state": {"method": "r²SCAN", "program": "dft", "energy_above_hull_meV_per_atom": 56, "magnetic_order": "ferromagnetic", "kind_of_order_is_decided_in_this_method": false}, "notes_on_the_results": {"notes": ["The free electrons' plasma energy is 6.26 eV (6.6 across c and 5.6 along c). The plasmon is given for light polarised across c, where the crystal conducts best. That polarisation's ε₁ first rises through zero at 5.90 eV, but with an ε₂ of 3.7 that is too damped to count as a plasmon. With such a loss a zero counts only if its width is under a fifth of its energy, and this one's width is 3.24 eV. That polarisation has no plasmon up to 24 eV.", "For light polarised across c, the ε₂ of the transitions between bands is already over 1 at 0.3 eV, the lowest energy that is looked at, so no onset is given.", "At 633 nm, depending on the polarisation, it reflects 77% across c and 73% along c, a contrast of 4 points.", "The absorption of a small sphere of it in water has no strong, clear peak between 0.5 and 5 eV, but rises to 108 μm² per μm³ by 5 eV. The sphere's plasmon needs ε₁ near −3.5 and a small ε₂.", "The remaining notes are on the crystal's structure and ground state.", "The magnetic order is undecided, since the lowest states are too close to rank with confidence. DFT often gives a metal weak moments that the real one lacks, so this one's may not be real."]}, "run_times": {"this_property": ["r²SCAN single point with independent-particle optics (6 atoms, 972 k-points, 112 bands, k·p interpolation between the k-points, spin-polarised): 3.1 min on 4 vCPUs (AMD EPYC)."]}}